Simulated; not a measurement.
{"formula": "CdS", "space_group": "P4_2/mnm", "property": "band gap under pressure", "method": {"name": "r²SCAN+rVV10, from cells of slightly less and more volume with the shape and atoms relaxed, at 0 K", "program": "dft", "known_error": "In our tests of r²SCAN on nine mostly stiff crystals without moments, the gap's dE/d ln V was on average 1.0 eV from the measured one and its dE/dP 7 meV per GPa, though a soft crystal's error per GPa can be many times that."}, "notes": ["The remaining notes are on the crystal's structure and ground state.", "The gap in r²SCAN+rVV10 is typically 20 to 30% too narrow, by our tests."], "caution": "Some of these results are doubtful; see the notes after them.", "values": {"gap_slope_with_pressure_meV_per_GPa": null, "gap_slope_with_log_volume_eV": null, "least_direct_gap_slope_with_log_volume_eV": null, "hydrostatic_bulk_modulus_GPa": 54.4}, "measured": ["Measured on CdS (wurtzite, P63mc): bulk modulus 62.6 GPa.", "Measured on CdS (wurtzite, P63mc): bulk modulus 62.7 GPa.", "Measured on CdS (P63mc): bulk modulus 59 GPa."], "structure": {"cell": {"a": 7.077, "c": 4.196}, "sites": [["Cd", "4f", 0.1783, 0.1783, 0], ["S", "4g", 0.1852, 0.8148, 0]], "relaxed_in": "r²SCAN+rVV10", "starting_structure": "a calculated one from the Alexandria database"}, "ground_state": {"method": "r²SCAN+rVV10", "program": "dft", "energy_above_hull_meV_per_atom": 47, "band_gap_eV": 1.7, "magnetic_order": "none"}, "notes_on_the_results": {"notes": ["With 2% less and more volume (steps of 0.02 in ln V), and the shape and atoms relaxed, the pressure changes by +1.11 and −1.06 GPa, which is a bulk modulus of 54.4 GPa. Each 1% of volume changes a by 0.49% and c by 0.01%.", "The r²SCAN+rVV10 gap changes by +31 meV when squeezed and by −59 meV when stretched. Those make no single slope. The squeezed side alone gives a dE/d ln V of −1.56 eV and the stretched side −2.93, and neither counts as a result.", "The least direct gap changes by +31 meV when squeezed and by −59 meV when stretched. Those make no single slope. The squeezed side alone gives a dE/d ln V of −1.56 eV and the stretched side −2.93, and neither counts as a result.", "Its elastic constants didn't settle whether the structure is mechanically stable, and these results are for it with its symmetry kept.", "The remaining notes are on the crystal's structure and ground state.", "The crystal lies 47 meV per atom above another structure of this formula, a measured one (COD 1011054) in space group P6_3mc."]}, "run_times": {"this_property": ["r²SCAN+rVV10 relaxation in a fixed cell, 7 runs (8 atoms, 180 k-points): from 5 s (1 step) to 15 s (4 steps) on 16 vCPUs, summing to 68 s.", "r²SCAN+rVV10 single point with band energies, 3 runs (8 atoms, 48 k-points, bands at 27 k-points): 13 to 19 s each on 4 vCPUs (Intel Xeon), summing to 46 s.", "Together these used 21 vCPU-minutes."]}}